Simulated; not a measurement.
{"formula": "LaCu2Si2", "space_group": "I4/mmm", "property": "electric field gradients and quadrupole couplings", "method": {"name": "r²SCAN", "program": "dft", "known_error": "In our tests on 74 crystals, 83 quadrupole couplings of various elements lay typically 10% from the measured ones, and within 25% four times in five, though small ones can be far off."}, "notes": ["The gradients are for atoms at rest. Vzz is the tensor's principal value of largest size. A coupling is the size of eQVzz/h, for the isotope's tabulated quadrupole moment Q (Stone, IAEA, INDC(NDS)-0833, 2021)."], "caution": "Some of these results are doubtful; see the notes after them.", "structure": {"cell": {"a": 4.153, "c": 9.874}, "sites": [["La", "2a", 0, 0, 0], ["Cu", "4d", 0, 0.5, 0.25], ["Si", "4e", 0, 0, 0.3765]], "relaxed_in": "r²SCAN", "starting_structure": "a calculated one from the Materials Project"}, "values": {"sites": {"La": {"Vzz_1e21_V_per_m2": 2.59, "asymmetry": 0.0, "isotope": "139La", "quadrupole_coupling_size_MHz": 12.9, "highest_NQR_line_MHz": 2.77}, "Cu": {"Vzz_1e21_V_per_m2": -1.47, "asymmetry": 0.0, "Vzz_axis": "along c", "isotope": "63Cu", "quadrupole_coupling_size_MHz": 7.83, "highest_NQR_line_MHz": 3.92}, "Si": {"Vzz_1e21_V_per_m2": 2.12, "asymmetry": 0.0}}}, "ground_state": {"method": "r²SCAN", "program": "dft", "energy_above_hull_meV_per_atom": 0, "magnetic_order": "none"}, "notes_on_the_results": {"notes": ["By Löwdin's projections, Cu's d orbitals hold 9.68 electrons, and dxy + dx²−y² − (dxz + dyz)/2 − dz² is +0.02, with z along the axis of Vzz. These counts move charge from anions to cations, so they compare only between sites with like neighbours, and to about 0.03 electron. A positive imbalance makes Vzz more positive, but uneven p orbitals, which aren't counted, often outweigh it.", "At La and Si, a coarser mesh of k-points may change the gradient by up to a quarter, or by 0.04 × 10²¹ V/m² where it is small.", "The remaining notes are on the crystal's structure and ground state.", "Learned potentials relaxed some other structures of this formula and put them higher, and DFT didn't calculate them, so one may still be lower."]}, "run_times": {"this_property": ["r²SCAN single point with electric field gradients, 2 runs (5 atoms): 8 s (2,025 k-points) and 15 s (4,800 k-points) on 4 vCPUs (AMD EPYC).", "r²SCAN single point (5 atoms, 1,125 k-points): 6 s on 4 vCPUs (AMD EPYC).", "Together these used 1.9 vCPU-minutes."]}}